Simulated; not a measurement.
{"formula": "Sr2CaMnO6", "space_group": "Pm", "property": "relaxed structure and formation energy", "method": {"name": "r²SCAN+U (U = 1.7 eV on Mn)", "program": "dft", "known_error": "On oxides and halides with a U in our tests, it missed measured formation enthalpies by 0.03 eV per atom and volumes by 1% on average. Its competing phases and elements may have used any of our builds. Put on one zero, their energies agreed within 0.13 meV per atom in nine of ten, but about one magnetic run in fifty ended in another state."}, "notes": ["A learned potential took the relaxation's first steps, and DFT finished it. No distortion of lower symmetry was looked for, except any that an order of spins or orbitals brings, so the crystal may be unstable against one.", "The hull is built from a list of measured and predicted phases of these elements, in the same method. Most of those were relaxed by a learned potential and then loosely by DFT, which in a few left the potential's cell as it was.", "The energies of the metals with a U, and of O₂, F₂ and Cl₂, each have a shift that is fitted to measured formation enthalpies.", "The states at the Fermi level are averaged over about 0.1 eV.", "A label such as Sr1 counts that element's sites, in the structure's order.", "The formation energy is relative to fcc Sr (ferromagnetic in r²SCAN, unlike the real metal; the moments lower that metal by about 8 meV per Sr atom), fcc Ca, Mn's fitted energy and O₂'s fitted energy.", "r²SCAN+U can choose the wrong magnetic order, or give one to a crystal that really has none.", "With a U, an order of the d orbitals can distort a crystal far more than it really does."], "caution": "Some of these results are doubtful; see the notes after them.", "values": {"formation_energy_eV_per_atom": -2.465, "energy_above_hull_meV_per_atom": 134, "band_gap_eV": 0.0, "states_at_fermi_level_per_eV_per_atom": 0.43, "unenhanced_sommerfeld_coefficient_mJ_per_K2_per_mol_of_atoms": 1.02, "density_g_per_cm3": 4.54, "volume_Å3_per_atom": 13.39, "magnetic_order": "ferrimagnetic", "kind_of_order_is_decided_in_this_method": true, "net_moment_μB_per_formula_unit": 1.0, "dimensions_of_bonding": 3, "is_polar": true, "nearest_neighbours_Å": {"O–O": 1.46, "Mn–O": 1.77, "Ca–O": 2.15, "Sr–O": 2.55}, "neighbours": {"Sr1": "11 O at 2.55 to 3.44 Å, 2 Ca at 3.34 and 3.35 Å and 3 Mn (2 at 3.37 and 1 at 3.46 Å) [1 more O at 3.77 Å]", "Sr2": "11 O at 2.60 to 2.97 Å", "Ca1": "6 O at 2.15 to 2.27 Å [CaO₆ octahedron, angles 86 to 94°]", "Ca2": "6 O at 2.22 to 2.58 Å", "Mn1 and Mn2": "6 O at 1.77 to 2.00 Å", "O1, O2, O3, O4 and O10": "1 Mn at 1.85 to 1.92 Å, 1 Ca at 2.15 to 2.22 Å and 4 Sr at 2.65 to 2.93 Å", "O5": "1 O at 1.46 Å, 1 Mn at 2.00 Å (O–O–Mn 68°), 1 Ca at 2.46 Å and 4 Sr (2 at 2.78 and 2 at 3.44 Å)", "O6 and O8": "1 Mn at 1.77 to 1.80 Å, 1 Ca at 2.28 to 2.29 Å and 2 Sr at 2.55 to 2.80 Å", "O7": "1 O at 1.46 Å, 1 Mn at 1.98 Å (O–O–Mn 69°), 1 Ca at 2.58 Å and 2 Sr at 2.60 Å", "O9": "1 Mn at 1.86 Å, 1 Ca at 2.27 Å and 4 Sr at 2.68 to 3.07 Å"}, "shortest_distances_of_other_pairs_Å": {"Sr–Mn": 3.33, "Sr–Sr": 3.55, "Ca–Mn": 3.71}, "lowest_mixture_of_other_formulas": [{"formula": "Sr7Mn4O15", "space_group": "P2_1/c", "share_of_atoms": 0.65, "formation_energy_eV_per_atom": -2.709, "structure_is_from": "the Materials Project"}, {"formula": "CaO2", "space_group": "C2/c", "share_of_atoms": 0.225, "formation_energy_eV_per_atom": -2.259, "structure_is_from": "OQMD"}, {"formula": "SrO2", "space_group": "C2/c", "share_of_atoms": 0.075, "formation_energy_eV_per_atom": -2.196, "structure_is_from": "OQMD"}, {"formula": "CaO", "space_group": "Fm-3m", "share_of_atoms": 0.05, "formation_energy_eV_per_atom": -3.293, "structure_is_from": "the Materials Project"}], "energy_above_that_mixture_meV_per_atom": 134}, "structure": {"cell": {"a": 5.671, "b": 8.235, "c": 5.735, "beta": 90.76}, "sites": [["Sr", "2c", 0, 0.2157, 0], ["Sr", "2c", 0.4965, 0.2197, 0.5072], ["Ca", "1a", 0.5013, 0, 0.0009], ["Ca", "1b", 0.0098, 0.5, 0.5353], ["Mn", "1a", 0.0026, 0, 0.5004], ["Mn", "1b", 0.5497, 0.5, 0.9882], ["O", "1a", 0.2262, 0, 0.7383], ["O", "1a", 0.2421, 0, 0.2784], ["O", "1a", 0.7673, 0, 0.7266], ["O", "1a", 0.7773, 0, 0.2638], ["O", "1b", 0.3519, 0.5, 0.2748], ["O", "1b", 0.3543, 0.5, 0.7439], ["O", "1b", 0.6034, 0.5, 0.3295], ["O", "1b", 0.8533, 0.5, 0.9017], ["O", "2c", 0.5343, 0.2742, 0.9977], ["O", "2c", 0.9917, 0.2327, 0.4896]], "relaxed_in": "r²SCAN+U (U = 1.7 eV on Mn)", "before_relaxation": {"source": "a calculated one from the Open Quantum Materials Database", "space_group": "Pmm2", "cell": {"a": 5.678, "b": 8.236, "c": 5.758}, "sites": [["Sr", "2g", 0, 0.2167, 0], ["Sr", "2h", 0.5, 0.2242, 0.4867], ["Ca", "1a", 0, 0, 0.4969], ["Ca", "1d", 0.5, 0.5, 0.0327], ["Mn", "1b", 0, 0.5, 0.5124], ["Mn", "1c", 0.5, 0, 0.9943], ["O", "2e", 0.2663, 0, 0.7661], ["O", "2e", 0.2688, 0, 0.2293], ["O", "2f", 0.1286, 0.5, 0.8405], ["O", "2f", 0.2648, 0.5, 0.3415], ["O", "2g", 0, 0.2707, 0.5177], ["O", "2h", 0.5, 0.2351, 0.9867]]}}, "notes_on_the_results": {"notes": ["The crystal's relaxation began in space group Pmm2 with 20 atoms in the primitive cell, and didn't keep that symmetry.", "Through its 11 O, each Sr shares faces with 6 Sr, 3 Ca and 3 Mn, edges with 1 Ca and 1 Mn, and corners with 10 Sr. Through its 6 O, Ca1 shares faces with 8 Sr, and corners with 6 Mn. Through its 6 O, Ca2 shares faces with 4 Sr, edges with 4 Sr, and corners with 6 Mn. Through its 6 O, Mn1 shares faces with 8 Sr, and corners with 6 Ca. Through its 6 O, Mn2 shares faces with 4 Sr, edges with 4 Sr, and corners with 6 Ca.", "The SrO₂ in the mixture lies 9 meV per atom below a measured form, which is in space group I4/mmm (COD 1010114).", "Another structure of this formula, one from the Materials Project in space group Fm-3m, lies 47 meV per atom above the crystal.", "Against the structure on which the magnetic orders were first compared, the lowest one's relaxation strains the crystal by up to 1.2% and shifts atoms by up to 0.71 Å.", "Occupations of the d shells' natural orbitals, out of 1 for each spin, with U = 1.7 eV on Mn: Mn2, majority 0.98, 0.97, 0.84, 0.53, 0.50 and minority 0.36, 0.34, 0.19, 0.16, 0.15; Mn1, majority 0.99 × 3, 0.46, 0.45 and minority 0.35, 0.33, 0.14 × 2, 0.13.", "The electrons with a U may settle in several states, and this is the lowest that a search found in this cell. The orbitals with a U have less symmetry than the starting structure, and the atoms were free to follow.", "Its Fermi level lies about 0.4 eV below a gap of about 1.8 eV, with 2 holes between them for every 20 atoms.", "The crystal comes out as a metal with its U, which suits insulators: a U favours moments, and an order of charges or orbitals that would open a gap can be missed."]}, "run_times": {"relaxation_and_ground_state": ["The learned potential PET-OMat, first guess at the structure, which DFT may not use (20 atoms): 12 s on 4 vCPUs (AMD EPYC).", "r²SCAN+U single point, 12 runs (20 atoms, 36 k-points, spin-polarised): 30 to 51 s each on 4 vCPUs (AMD EPYC), summing to 8.5 min.", "r²SCAN+U single point, 60 runs (spin-polarised): from 14 s (20 atoms, 96 k-points, light settings) to 3.9 min (40 atoms, 180 k-points) on 16 vCPUs (AMD EPYC), summing to 58 min.", "r²SCAN+U search for the lowest filling of the orbitals, 3 runs (spin-polarised, light settings): from 53 s (40 atoms, 4 k-points) to 2.0 min (20 atoms, 8 k-points) on 4 vCPUs (AMD EPYC), summing to 3.9 min.", "r²SCAN+U relaxation, 15 runs (spin-polarised): from 69 s (20 atoms, 150 k-points, 8 steps) to 5.7 min (40 atoms, 90 k-points, 11 steps) on 16 vCPUs (AMD EPYC), summing to 37 min.", "r²SCAN+U single point, 2 runs (20 atoms, 96 k-points, light settings): 53 to 74 s each on 4 vCPUs (AMD EPYC).", "r²SCAN+U single point with band energies, 2 runs (20 atoms, 350 k-points, spin-polarised): 58 s (bands at 19 k-points) and 1.9 min (bands at 232 k-points) on 16 vCPUs (AMD EPYC).", "Together these used 27 vCPU-hours."]}}